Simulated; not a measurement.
{"formula": "CoIn2Sn", "space_group": "Cmcm", "property": "Bader charges", "method": {"name": "r²SCAN, with Bader's analysis of the density", "program": "our DFT code", "known_error": "In our tests on over 100 crystals, our DFT code's and VASP's mean charges of an element differed by 0.01 e in the median, and by about 0.3 e at most, in perchlorates, where our DFT code's match a calculation with all the electrons."}, "notes": ["A Bader charge is not an oxidation state: in a salt it's usually smaller, and in an alloy it also counts how the atoms share the space.", "Our own script averages the atoms' charges, and gives any maximum of the density on a bond between two like atoms of a non-metal or metalloid to those atoms.", "Electrons between the atoms, as in an electride, count as an atom's unless the density has a maximum there.", "The values leave out spin–orbit coupling.", "The remaining notes are on the crystal's structure and ground state.", "r²SCAN puts the magnetic metals Cr, Fe and Co too low in energy beside many of their compounds, so one that has been made can seem unstable, most of all where that element is among its competing phases. r²SCAN puts grey tin, the reference for Sn, about 0.1 eV per atom too far below white tin, the metal (against the real difference in Mehl et al., arXiv:2010.07168). So a metal's formation energy can be about 0.1 eV too high for each Sn atom, as our fit to measured intermetallics also finds, with a wide scatter. That changes its energy above the hull only where elemental Sn is a competing phase.", "r²SCAN can give a metal moments that are too large, or that the real one lacks, and can choose the wrong order."], "caution": "The crystal's structure or ground state is in some doubt; see the notes after the results.", "structure": {"cell": {"a": 3.137, "b": 8.956, "c": 12.473}, "sites": [["Co", "4c", 0, 0.1632, 0.25], ["In", "8f", 0, 0.3784, 0.5781], ["Sn", "4c", 0, 0.8849, 0.25]], "relaxed_in": "r²SCAN", "starting_structure": "a calculated one from the Alexandria database"}, "values": {"mean_charges_e": {"Co": -0.45, "In": 0.15, "Sn": 0.16}, "mean_basin_volumes_Å3": {"Co": 14.9, "In": 24.6, "Sn": 23.6}}, "ground_state": {"method": "r²SCAN", "program": "our DFT code", "energy_above_hull_meV_per_atom": 93, "magnetic_order": "ferromagnetic", "kind_of_order_is_decided_in_this_method": false}, "notes_on_the_results": {"notes": ["The remaining notes are on the crystal's structure and ground state.", "The magnetic order is undecided, since the lowest states are too close to rank with confidence."]}, "run_times": {"this_property": ["Our DFT code, r²SCAN single point with Bader charges (8 atoms, 640 k-points, spin-polarised): 68 s on 16 vCPUs (Intel Xeon)."]}}